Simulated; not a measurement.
{"property": "capture of carriers at a defect's level", "host": "zinc-blende GaAs", "formula": "GaAs", "space_group": "F-43m", "defect": "Ga on a site of As next to Sn on a site of Ga", "symbol": "Ga_As–Sn_Ga", "level": "(+1/0)", "series": ["Capture at the levels of Ga_As–Sn_Ga in zinc-blende GaAs", "Capture at the (+1/0) level of Ga_As in zinc-blende GaAs, alone and with a neighbouring defect", "Capture at the (+1/0) level of Sn_Ga in zinc-blende GaAs, alone and with a neighbouring defect"], "method": "Every value is calculated by DFT, and not measured, in our plane-wave PAW DFT code. Each is under its method's name: the screened hybrid HSE06; DD-r²SCAN, which is r²SCAN with a share of 1/ε∞ = 0.086 of unscreened exact exchange; the middle-range hybrid HISS; or plain r²SCAN, whose gap is too narrow. The cell has 216 sites, on r²SCAN's lattice, with one mean-value k-point and smooth cutoffs centred on 300 eV (HSE06 and HISS) and 360 eV (DD-r²SCAN and r²SCAN). The defect's runs and the band edges take large frozen cores for As. Each charge's start came from a search of many sites, shapes and spins in r²SCAN and HSE06, on an earlier build. HSE06 relaxed those starts. To find two states that a downhill path joins, one charge's structure is then given the other charge and relaxed. Each method relaxed both states at those spins, and followed each along the line through the minima, with closed shells kept unpolarised. Lower electronic states were searched for at both minima's structures, and not at the other points. The points take a looser SCF tolerance than the default, which moved a test's energy by under 0.2 meV. Where the carrier leaves its orbital on the defect, the difference of the two curves is extended as a straight line. Levels have Kumagai and Oba's correction (Phys. Rev. B 89, 195205), and count from that method's own band edges. The ions beyond the cell are added, as a second vibration that a point charge displaces, to the relaxation energies, Huang–Rhys factors, light, barriers and cross-sections. Cross-sections follow Alkauskas, Yan and Van de Walle (Phys. Rev. B 90, 075202), on each method's anharmonic curves. All take HSE06's electron–phonon coupling with the bands within 26 meV of the edge, uncorrected for the cell's charge, and a point charge's Sommerfeld factor at HSE06's harmonic mean mass. That analysis is by our own code. There is no spin–orbit coupling, dispersion term, vibrational entropy or narrowing of the gap by vibrations.", "lab_check": {"result": "This kind missed most of the marks that were set before it was compared with measurements. Only its levels passed. The figures are HSE06's, mostly for Si, Ge and GaN, and no gate oxide or silicon nitride was checked.", "levels": "Passed in HSE06 and DD-r²SCAN, and missed in the other two. 55 of 57 were found, and missed by 0.13 eV on average (10% of the gap), and by up to 0.67. DD-r²SCAN's missed by 0.13, HISS's by 0.18 and r²SCAN's by 0.28. Differences within a host missed by 0.14 eV, which is 90% of their mean size, though those over 0.2 eV had the right sign in 93% of pairs. The only three in oxides (Ga₂O₃ and ZnO) were all about 0.4 eV too shallow (34 to 71% of their depth). HSE06's gaps of GaN and AlN are 8% too narrow, and the other hybrids' 5 to 16% too wide. Oxides' gaps may be further off.", "relaxation_energies": "Missed. 20 were too large by 0.17 eV on average (53% of the measured mean), as an offset and not a factor, and the other hybrids' were larger still. In GaN about 0.07 eV of that comes from how the measured ones are defined. Changes within a host were good to 28%, and those over 0.1 eV had the right sign in 96% of pairs. Ten phonon energies were 37% too low, largely as they leave out the ions beyond the cell.", "light": "Missed. All 16 energies were too low, by 0.45 eV on average (17%; DD-r²SCAN's missed by 12% and HISS's by 11%) and by up to 1.3 in ZnO, though changes over 0.2 eV within a host all had the right sign. Ten widths in GaN were within 11% on average, but their order was unreliable.", "cross_sections": "Missed badly. 30 of 44 got a value. The 16 that release under three times their relaxation energy were off by a median factor of 10, and by up to 10⁵. The other 14 were off by a median factor of about 6,000, and by up to 10¹⁰ or more, nearly all too low, as were all 7 at attractive centres.", "barriers": "Missed. The cross-sections' own had a value for only 11, which missed by 0.02 eV on average, or as much as their size. Of the 16 classical barriers on the curves, 8 were under 0.1 eV, and the rest were 0.12 to 2.3 eV. So a high barrier or a small cross-section here doesn't show that the real capture is slow."}, "known_error": "A random sample, of 69 levels of 25 defects, was repeated in HSE06 in a cell about twice as large, at one k-point. In gaps over 2 eV the levels moved by 0.3% of the gap on average, the relaxation energies by 1.5% of their mean and the barriers by 5% of theirs. In narrower gaps those were 1.3%, 7% and 27%, the last mostly in a few cases. Cross-sections typically moved under twofold, but at worst by over 10⁵ (in Ge). By the later, fuller set of those repeats, about one in nine distances between the minima, and one in seven Huang–Rhys factors, moved by 10% or more. Searching 26 crossings in all coordinates changed their barriers by about 20% of their mean, and lowered 5 by over 0.1 eV. In a small cell, VASP's HSE06 repeated 172 sums of the two relaxation energies to 0.3% of their mean in the wider gaps, and to 0.5% in the narrower. In one more it ended in another electronic state, and was 55% higher. A barrier that rests on an extended curve is rough. Searching 61 defects again, with three times the random moves, found a lower state at 7 of their 183 stable charges (4%).", "definitions": "Q is the mass-weighted distance along the straight line from the higher charge's minimum (x = 0) to the lower's (x = 1). A charge's relaxation energy is its energy at the other's structure above its own minimum. Its phonon energy is from the cell's curvature along Q about that minimum, and its Huang–Rhys factor counts the phonons in its relaxation. A barrier on the curves is the least classical energy at which the two states meet, with the carrier at its band's edge. Tunnelling or a crossing off the line can make a real activation energy far lower, and a repulsive centre's field adds to it. Marcus's is (released − λ)²/4λ, for the mean relaxation energy λ, where the two are within twofold. A capture is inverted if it releases more than the final charge's relaxation energy. Light's energies are vertical ones, between the level and that band's edge. They're given where they lie in the gap and both charges keep the carrier on the defect, and don't show that it glows. A width is at half height, for a Gaussian. It takes one vibration along the line for all those in the cell, and so is narrower than they would give wherever soft and stiff ones both take part. A cross-section is for direct capture by many phonons alone, into one final structure, and is the coefficient over √(3kT/m), with the density-of-states mass. It leaves out capture through excited or hydrogen-like states, other vibrations, Auger capture and light, so a real one can be far larger. The carrier is taken to be in its band, though many oxides trap holes by themselves. A host's atom between the sites, with an empty site beside it, has sometimes just swung aside by about 1 Å, with its bonds whole. A small v is a vacancy.", "notes_with_values_in_HSE06_unless_they_name_another_method": ["Some of these results are doubtful; see the notes after them."], "band_gap_eV": {"HSE06": 1.35, "DD-r²SCAN": 1.35, "HISS": 1.72, "r²SCAN": 0.96}, "level_above_valence_band_eV": {"HSE06": 0.19, "DD-r²SCAN": 0.19, "HISS": 0.27, "r²SCAN": 0.06}, "distance_between_the_minima_u½Å": {"HSE06": 2.31, "DD-r²SCAN": 2.1, "HISS": 2.35, "r²SCAN": 1.82}, "longest_move_of_an_atom_Å": {"HSE06": 0.12, "DD-r²SCAN": 0.11, "HISS": 0.13, "r²SCAN": 0.1}, "part_of_each_relaxation_energy_from_ions_beyond_the_cell_eV": 0.01, "states": [{"charge": 1, "net_spin_μB": 2, "structure_in_HSE06": "One Sn lies on a 4-fold site of Ga, with 1 Ga at 2.59 Å and 3 As at 2.61 Å. One Ga lies on a 4-fold site of As, with 3 Ga at 2.51 Å and 1 Sn at 2.59 Å. Those two atoms are 2.59 Å apart.", "relaxation_is_a_rough_one_from_an_extended_curve_in": "HSE06, DD-r²SCAN and r²SCAN", "relaxation_energy_eV": {"HSE06": 0.16, "DD-r²SCAN": 0.13, "HISS": 0.2, "r²SCAN": 0.09}, "phonon_energy_meV": {"HSE06": 15, "DD-r²SCAN": 15, "HISS": 17, "r²SCAN": 14}, "Huang_Rhys_factor": {"HSE06": 9.9, "DD-r²SCAN": 8.1, "HISS": 12.0, "r²SCAN": 5.8}}, {"charge": 0, "net_spin_μB": 1, "structure_in_HSE06": "One Sn lies on a 4-fold site of Ga, with 1 Ga at 2.57 Å and 3 As at 2.61 Å. One Ga lies on a 4-fold site of As, with 3 Ga at 2.39 to 2.53 Å and 1 Sn at 2.57 Å. Those two atoms are 2.57 Å apart.", "relaxation_energy_eV": {"HSE06": 0.21, "DD-r²SCAN": 0.18, "HISS": 0.27, "r²SCAN": 0.13}, "phonon_energy_meV": {"HSE06": 18, "DD-r²SCAN": 18, "HISS": 20, "r²SCAN": 17}, "Huang_Rhys_factor": {"HSE06": 11.0, "DD-r²SCAN": 9.6, "HISS": 13.0, "r²SCAN": 7.0}}], "electron_capture": {"reaction": "Ga_As–Sn_Ga(+1) + e⁻ → Ga_As–Sn_Ga(0)", "centre": "attractive", "energy_released_eV": {"HSE06": 1.16, "DD-r²SCAN": 1.16, "HISS": 1.44, "r²SCAN": 0.9}, "barrier_rests_on_an_extended_curve_in": "HSE06, DD-r²SCAN, HISS and r²SCAN", "barrier_on_the_curves_eV": {"HSE06": 0.83, "DD-r²SCAN": 0.98, "HISS": 0.97, "r²SCAN": 0.89}, "Marcus's_barrier_eV": {"HSE06": 1.3, "DD-r²SCAN": 1.61, "HISS": 1.55, "r²SCAN": 1.44}, "emitted_light_eV": {"HSE06": 0.95, "DD-r²SCAN": 0.97, "HISS": 1.18, "r²SCAN": 0.77}, "its_width_at_0_K_eV": {"HSE06": 0.15, "DD-r²SCAN": 0.15, "HISS": 0.18, "r²SCAN": 0.12}, "absorbed_light_that_frees_the_carrier_eV": {"HISS": 1.65}, "doubts_on_the_cross_section": "In HSE06 the capture releases over three times its relaxation energy, where one vibration gives far too little, and other routes usually take over. The coupling along the line is very weak, as it is where symmetry forbids it, so other vibrations, or a band just past the edge, may carry the capture. The coupling is that of one of several orbitals of nearly the same energy, so the carrier's own may differ. An attractive centre often captures much faster through its hydrogen-like states.", "direct_multiphonon_cross_section_at_300_K_cm²": {"HSE06": "under 1e-24", "DD-r²SCAN": "under 1e-24", "HISS": "under 1e-24", "r²SCAN": "under 1e-24"}, "in_HSE06": {"coupling_eV_per_u½Å": 0.0001, "coupling_taken_at": "Ga_As–Sn_Ga(+1)", "Sommerfeld_factor_at_300_K": 3.2}}, "hole_capture": {"reaction": "Ga_As–Sn_Ga(0) + h⁺ → Ga_As–Sn_Ga(+1)", "centre": "neutral", "energy_released_eV": {"HSE06": 0.19, "DD-r²SCAN": 0.19, "HISS": 0.27, "r²SCAN": 0.06}, "barrier_rests_on_an_extended_curve_in": "HSE06, DD-r²SCAN, HISS and r²SCAN", "barrier_on_the_curves_eV": {"HSE06": 0.0, "DD-r²SCAN": 0.01, "HISS": 0.01, "r²SCAN": 0.0}, "Marcus's_barrier_eV": {"HSE06": 0.0, "DD-r²SCAN": 0.0, "HISS": 0.0, "r²SCAN": 0.01}, "emitted_light_eV": {"HISS": 0.07}, "absorbed_light_that_frees_the_carrier_eV": {"HSE06": 0.4, "DD-r²SCAN": 0.37, "HISS": 0.54, "r²SCAN": 0.19}, "doubts_on_the_cross_section": "The coupling is that of one of several orbitals of nearly the same energy, so the carrier's own may differ.", "direct_multiphonon_cross_section_at_300_K_cm²": {"HSE06": 7.3e-14, "DD-r²SCAN": 6.1e-14, "HISS": 6.3e-14, "r²SCAN": 3.7e-14}, "its_range_among_the_hybrids_in_decades": 0.1, "in_HSE06": {"coupling_eV_per_u½Å": 0.029, "coupling_taken_at": "Ga_As–Sn_Ga(+1)", "Sommerfeld_factor_at_300_K": 1.0, "coefficient_at_300_K_cm³_per_s": 1.1e-06, "cross_section_cm²": {"150 K": 1.2e-13, "450 K": 5.1e-14}, "its_activation_energy_near_300_K_eV": -0.02}}, "agreement_between_methods": {"the_level_lies": {"in the gap's lower half": "HSE06, DD-r²SCAN, HISS and r²SCAN"}, "the_lower_barrier_on_the_curves_is": {"the hole's": "HSE06, DD-r²SCAN, HISS and r²SCAN"}, "the_electron's_capture_is": {"inverted": "HSE06, DD-r²SCAN, HISS and r²SCAN"}, "the_hole's_capture_is": {"inverted": "HSE06, DD-r²SCAN and HISS", "not inverted": "r²SCAN"}, "range_of_λ_among_the_hybrids_as_percent_of_its_mean": 41}, "atoms_in_HSE06": {"orbital_that_takes_the_carrier": "By Löwdin's projections at x = 0.5 and one k-point, which can make like atoms differ, it has 20% on Ga1 (mostly p), 10% on Ga3 (mostly p), 10% on Ga2 (mostly p), 5% on As7 (mostly p) and 5% on As5 (mostly p), and 20% on the half of the atoms that is furthest from the defect.", "bonds_and_near_distances_that_change_most_Å_from_+1_to_0": ["Ga3–Ga1 2.506 → 2.393", "Ga2–Ga1 2.506 → 2.395", "Ga2–As6 2.452 → 2.489", "Ga3–As4 2.452 → 2.488", "Ga6–As7 2.470 → 2.434", "Ga5–As5 2.469 → 2.435"], "columns": "atom | place at x = 0, in Å from the defect's middle | move to x = 1, in Å | moments at x = 0 and 1, in μB | Bader charges likewise", "nearest_atoms": ["Sn1 | 0.75 -0.75 0.75 | -0.03 0.03 -0.02 | 0.03 0.02 | 0.57 0.59", "Ga1 | -0.75 0.75 -0.75 | 0.01 -0.01 -0.06 | 0.43 0.21 | 0.01 -0.02", "Ga2 | -2.14 -0.81 -2.14 | 0.00 0.02 0.12 | 0.16 0.04 | 0.60 0.56", "Ga3 | 0.81 2.14 -2.14 | -0.02 -0.01 0.12 | 0.16 0.04 | 0.60 0.56", "Ga4 | -2.14 2.14 0.81 | 0.02 -0.03 0.00 | 0.16 0.18 | 0.60 0.61", "As1 | -0.67 -2.29 2.29 | 0.00 0.00 -0.01 | 0.01 0.00 | -0.79 -0.80", "As2 | 2.29 -2.29 -0.67 | -0.01 0.01 0.00 | 0.01 0.02 | -0.79 -0.80", "As3 | 2.29 0.67 2.29 | 0.00 0.00 -0.01 | 0.01 0.00 | -0.79 -0.80", "As4 | 2.20 0.63 -3.47 | -0.01 0.04 0.02 | 0.06 0.04 | -0.79 -0.80", "As5 | -3.47 -2.20 -0.63 | -0.05 -0.04 -0.01 | 0.06 0.00 | -0.79 -0.81", "As6 | -0.63 -2.20 -3.47 | -0.04 0.01 0.02 | 0.06 0.04 | -0.79 -0.80", "As7 | 2.20 3.47 -0.63 | 0.05 0.04 -0.01 | 0.06 0.00 | -0.79 -0.81", "Ga5 | -4.89 -3.63 -2.06 | -0.02 -0.02 0.00 | 0.02 0.00 | 0.81 0.81", "Ga6 | 3.63 4.89 -2.06 | 0.02 0.02 0.00 | 0.02 0.00 | 0.81 0.81"]}, "curves_in_HSE06": {"columns": "x | Q in u½Å | the cell's energy in eV above its own minimum, of Ga_As–Sn_Ga(+1) | of Ga_As–Sn_Ga(0). Brackets mark a point that the curve leaves out, as one charge's electrons are changing their state there or before it, and a dash one that wasn't obtained.", "points": ["-4.50 | -10.39 | 2.569 | –", "-3.21 | -7.41 | 1.379 | –", "-2.05 | -4.73 | 0.587 | –", "-0.99 | -2.28 | 0.140 | (0.424)", "0.00 | 0.00 | 0.000 | 0.194", "0.25 | 0.58 | 0.009 | 0.110", "0.50 | 1.15 | 0.035 | 0.050", "0.75 | 1.73 | 0.079 | 0.012", "1.00 | 2.31 | (0.137) | 0.000", "1.84 | 4.24 | (0.430) | 0.147", "2.68 | 6.19 | (0.932) | 0.607", "3.54 | 8.17 | – | 1.398", "4.46 | 10.29 | – | 2.585"]}, "host_crystal": {"primitive_cell_Å": ["2.8340 -2.8341 0.0000", "-2.8340 0.0000 -2.8340", "2.8340 2.8341 0.0000"], "supercell_matrix": [[3, 6, 3], [3, 0, 3], [3, 0, -3]], "nearest_image_Å": 17, "means_over_directions_in_r²SCAN": {"optical_permittivity": 11.67, "static_permittivity": 13.6, "mean_longitudinal_optical_phonon_meV": 36}, "masses_of_one_band_and_valley_in_HSE06": {"electron": {"density_of_states": 0.061, "harmonic_mean": 0.061}, "hole": {"density_of_states": 0.58, "harmonic_mean": 0.13}}}, "notes_on_the_results": {"notes_with_values_in_HSE06_unless_they_name_another_method": ["The search for starts, in HSE06 or r²SCAN, met a state well under its own lowest Ga_As–Sn_Ga(+1), at this charge or another, in which the host had rearranged further or another defect had formed. That state wasn't taken as a start.", "In the search for starts Ga_As–Sn_Ga(+1) had another spin within 0.1 eV, so its spin is undecided.", "The search for starts, in HSE06 or r²SCAN, met a state well under its own lowest Ga_As–Sn_Ga(0), at this charge or another, in which the host had rearranged further or another defect had formed. That state wasn't taken as a start.", "In r²SCAN part of the carrier's orbital lies far from the defect's middle, so its values may depend on the cell's size.", "In this host bonds that should be equal can come out slightly unequal. "]}, "run_times": ["HSE06 relaxation and search for lower electronic states in our DFT code, 3 runs (216 atoms): 35 to 47 s each on one H100.", "HSE06 in our DFT code: both charges' relaxations, the points of both curves, and the searches for lower electronic states (216 atoms): 346 s on one H100.", "HSE06 relaxation of the perfect supercell, and band edges in the primitive cell, in our DFT code (216 atoms): 13 s on one H200.", "HSE06 electron–phonon couplings with the band edges in our DFT code (216 atoms): 226 s on one H100.", "DD-r²SCAN in our DFT code: both charges' relaxations, the points of both curves, and the searches for lower electronic states (216 atoms): 478 s on one H100.", "DD-r²SCAN relaxation of the perfect supercell, and band edges in the primitive cell, in our DFT code (216 atoms): 17 s on one H100.", "HISS in our DFT code: both charges' relaxations, the points of both curves, and the searches for lower electronic states (216 atoms): 465 s on one H100.", "HISS relaxation of the perfect supercell, and band edges in the primitive cell, in our DFT code (216 atoms): 24 s on one H100.", "r²SCAN in our DFT code: both charges' relaxations, the points of both curves, and the searches for lower electronic states (216 atoms): 3,521 s on 32 vCPUs (Intel Xeon 6975P-C).", "r²SCAN relaxation of the perfect supercell, and band edges in the primitive cell, in our DFT code (216 atoms): 34 s on 32 vCPUs (AMD EPYC)."]}